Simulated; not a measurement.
{"formula": "C4H4CaO6", "space_group": "C2/c", "property": "effective masses", "method": {"name": "r²SCAN+rVV10 without spin–orbit coupling or phonons, as the bare bands' conductivity masses, averaged over each edge's carriers at 300 K", "program": "The DFT code and BoltzTraP2 26.3.1"}, "notes": ["A carrier's mass is the harmonic mean over directions.", "The distance to the next band is the least at one k-point, among the states within 0.1 eV of the edge.", "Coordinates of k are in the reciprocal axes of the conventional cell.", "The remaining notes are on the crystal's structure and ground state.", "The gap in r²SCAN+rVV10 is typically 20 to 30% too narrow, by our tests."], "caution": "Some of these results are doubtful; see the notes after them.", "structure": {"cell": {"a": 17.462, "b": 7.839, "c": 9.404, "beta": 121.6}, "sites": [["Ca", "8f", 0.1249, 0.2308, 0.2989], ["H", "8f", 0.0745, 0.4044, 0.8511], ["H", "8f", 0.1313, 0.1044, 0.9347], ["H", "8f", 0.1549, 0.4186, 0.6509], ["H", "8f", 0.2298, 0.2237, 0.8866], ["C", "8f", 0.0262, 0.305, 0.5317], ["C", "8f", 0.1146, 0.351, 0.6906], ["C", "8f", 0.1656, 0.1863, 0.7763], ["C", "8f", 0.1886, 0.088, 0.6638], ["O", "8f", 0.0329, 0.2305, 0.419], ["O", "8f", 0.0482, 0.3393, 0.9859], ["O", "8f", 0.1048, 0.4605, 0.7988], ["O", "8f", 0.1152, 0.0805, 0.8193], ["O", "8f", 0.1695, 0.0676, 0.1419], ["O", "8f", 0.2261, 0.1683, 0.5999]], "relaxed_in": "r²SCAN+rVV10", "starting_structure": "a measured one from the Crystallography Open Database"}, "values": {"electron_mass_mₑ": 7.3, "electron_masses_by_direction_mₑ": {"along b": 4.5, "at 6° from the normal to the bc plane": 6.3, "at 6° from c": 34}, "electron_density_of_states_mass_mₑ": 8.4, "effective_density_of_conduction_states_at_300_K_per_cm3": 6.1e+20, "conduction_bottom_at": "Γ", "distance_to_the_next_conduction_band_eV": 0.0, "hole_mass_mₑ": 5.0, "hole_masses_by_direction_mₑ": {"at 3° from c": 2.5, "along b": 7.7, "at 3° from the normal to the bc plane": 17}, "hole_density_of_states_mass_mₑ": 6.5, "effective_density_of_valence_states_at_300_K_per_cm3": 4.1e+20, "valence_top_at": "near k = (0, 0.5, 0)", "distance_to_the_next_valence_band_eV": 0.05}, "ground_state": {"method": "r²SCAN+rVV10", "program": "dft", "energy_above_hull_meV_per_atom": 133, "magnetic_order": "none"}, "notes_on_the_results": {"on_the_method": {"known_error": "We have no test on bands as narrow as its electrons' and holes', whose masses depend strongly on the functional, and whose real carriers often hop as small polarons."}}, "run_times": {"this_property": ["r²SCAN+rVV10 single point with band energies, 5 runs (60 atoms, 24 k-points): from 19 s (bands at 36 k-points) to 1.9 min (bands at 320 k-points) on 16 vCPUs (AMD EPYC), summing to 6.6 min.", "BoltzTraP2, band interpolation and Boltzmann transport (60 atoms, 11 bands, 426 irreducible k-points): 5 s on 4 vCPUs (AMD EPYC).", "Together these used 1.8 vCPU-hours."]}}